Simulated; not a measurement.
{"formula": "C12H32O22Yb2", "space_group": "P-1", "property": "effective masses", "method": {"name": "r²SCAN+rVV10 without spin–orbit coupling or phonons, as the bare bands' conductivity masses, averaged over each edge's carriers at 300 K", "program": "The DFT code and BoltzTraP2 26.3.1"}, "notes": ["A carrier's mass is the harmonic mean over directions.", "The distance to the next band is the least at one k-point, among the states within 0.1 eV of the edge.", "A density-of-states mass is that of one band with both spins which would hold as many carriers.", "Spin–orbit coupling on its heavy atoms can change the masses markedly.", "The moments are held in their order, which a real crystal may have lost at 300 K. Another order, even of nearly the same energy, can halve or double a heavy mass.", "Values are capped at 50 mₑ. A heavier mass is only rough, and the interpolation's noise can make it far too light.", "Coordinates of k are in the reciprocal axes of the conventional cell.", "The remaining notes are on the crystal's structure and ground state.", "r²SCAN binds trivalent Yb too weakly, by about 0.6 eV for each Yb atom beyond its usual error, and divalent YbCl₂ by 0.4, in our tests against measurement. It also puts Yb's filled 4f levels too high, which narrows the gap of a compound of divalent Yb or closes it.", "Beside the open 4f shell of trivalent Ce, Eu or Yb, the gap in r²SCAN+rVV10 usually opens at the 4f levels, and was 4 to 8 times too narrow in our tests on five oxides.", "With spin–orbit coupling a gap in r²SCAN+rVV10 is usually too narrow, so it needn't be nearer the real one than the gap without.", "r²SCAN+rVV10 can choose the wrong magnetic order, or give one to a crystal that really has none."], "caution": "Some of these results are doubtful; see the notes after them.", "structure": {"cell": {"a": 6.382, "b": 9.516, "c": 10.291, "alpha": 78.79, "beta": 89.67, "gamma": 69.85}, "sites": [["Yb", "2i", 0.1183, 0.375, 0.1801], ["H", "2i", 0.0254, 0.8354, 0.6269], ["H", "2i", 0.1034, 0.298, 0.6428], ["H", "2i", 0.0942, 0.8519, 0.1547], ["H", "2i", 0.1275, 0.2181, 0.4602], ["H", "2i", 0.2025, 0.0112, 0.6263], ["H", "2i", 0.2343, 0.9818, 0.9573], ["H", "2i", 0.2803, 0.5144, 0.5693], ["H", "2i", 0.3564, 0.1832, 0.6358], ["H", "2i", 0.344, 0.4558, 0.8929], ["H", "2i", 0.3219, 0.6835, 0.1646], ["H", "2i", 0.3548, 0.5737, 0.7652], ["H", "2i", 0.3044, 0.914, 0.4281], ["H", "2i", 0.3622, 0.8404, 0.6479], ["H", "2i", 0.3199, 0.6587, 0.4495], ["H", "2i", 0.3396, 0.9876, 0.2853], ["H", "2i", 0.4419, 0.9051, 0.0877], ["C", "2i", 0.0859, 0.7314, 0.0024], ["C", "2i", 0.2127, 0.7829, 0.0944], ["C", "2i", 0.2925, 0.4749, 0.3763], ["C", "2i", 0.3439, 0.8745, 0.0182], ["C", "2i", 0.3746, 0.5344, 0.4828], ["C", "2i", 0.4954, 0.2119, 0.0702], ["O", "2i", 0.0375, 0.8004, 0.8841], ["O", "2i", 0.025, 0.6162, 0.0448], ["O", "2i", 0.0823, 0.2189, 0.3678], ["O", "2i", 0.087, 0.5297, 0.3376], ["O", "2i", 0.1954, 0.2022, 0.6177], ["O", "2i", 0.2273, 0.9141, 0.5986], ["O", "2i", 0.2656, 0.5139, 0.8057], ["O", "2i", 0.3628, 0.8896, 0.3439], ["O", "2i", 0.4239, 0.3579, 0.0447], ["O", "2i", 0.4221, 0.3709, 0.3219], ["O", "2i", 0.4219, 0.1429, 0.1665]], "relaxed_in": "r²SCAN+rVV10", "starting_structure": "a measured one from the Crystallography Open Database"}, "values": {"electron_mass_mₑ": "over 50", "electron_masses_by_direction_mₑ": {"at 4° from a": "over 50", "at 16° from c": "over 50", "at 15° from the normal to the ac plane": "over 50"}, "electron_mass_within_layers_mₑ": "over 50", "electron_density_of_states_mass_mₑ": 20, "effective_density_of_conduction_states_at_300_K_per_cm3": 2.2e+21, "conduction_bottom_at": "zone-boundary point k = (0.5, 0, −0.5)", "distance_to_the_next_conduction_band_of_its_spin_eV": 0.01, "distance_to_the_conduction_bottom_of_the_other_spin_eV": 4.3, "hole_mass_mₑ": "over 50", "hole_masses_by_direction_mₑ": {"at 3° from b": "over 50", "at 3° from the normal to the bc plane": "over 50", "at 5° from the normal to the ab plane": "over 50"}, "hole_mass_within_layers_mₑ": "over 50", "hole_density_of_states_mass_mₑ": 18, "effective_density_of_valence_states_at_300_K_per_cm3": 1.9e+21, "valence_top_at": "zone-boundary point k = (0, 0.5, 0)", "distance_to_the_next_valence_band_of_its_spin_eV": 0.0, "distance_to_the_valence_top_of_the_other_spin_eV": 0.32}, "ground_state": {"method": "r²SCAN+rVV10", "program": "dft", "energy_above_hull_meV_per_atom": 57, "magnetic_order": "ferromagnetic", "kind_of_order_is_decided_in_this_method": false}, "notes_on_the_results": {"notes": ["Electrons, whose edge lies at the zone-boundary point k = (0.5, 0, −0.5): 730 mₑ at 4° from a, 4900 at 16° from c and 8800 at 15° from the normal to the ac plane, with a harmonic mean of 1800. Within the layers the mass runs from 730 mₑ at 4° from a to 5100 at 4° from c, with a harmonic mean of 1300. Their density-of-states mass, that of one band with both spins which would hold as many carriers as all their valleys do, is 19.9 mₑ. At the edge's own wavevector, the next band of its spin lies 0.02 eV higher. Among the states within 0.1 eV of the edge, that vertical distance falls to about 0.01 eV. The other spin's edge lies about 4.30 eV higher.", "The valence band comes within 0.02 eV of its top at the zone-boundary point k = (0.5, 0, −0.5) too.", "Holes, whose edge lies at the zone-boundary point k = (0, 0.5, 0): 110 mₑ at 3° from b, 180 at 3° from the normal to the bc plane and 800 at 5° from the normal to the ab plane, with a harmonic mean of 190. Within the layers the mass runs from 170 mₑ at 8° from a to 660 at 8° from c, with a harmonic mean of 270. Their band comes within 0.02 eV of that edge at the zone-boundary point k = (0.5, 0, −0.5), where the gap counts as direct. Their density-of-states mass, that of one band with both spins which would hold as many carriers as all their valleys do, is 17.8 mₑ. At the edge's own wavevector, the next band of its spin lies 0.02 eV lower. Among the states within 0.1 eV of the edge, that vertical distance falls to zero. The other spin's edge lies about 0.32 eV lower.", "The gap of these bands, 0.99 eV, is well under HSE06's, 4.90, so their edges may be other states than the real ones, or have other shapes.", "The remaining notes are on the crystal's structure and ground state.", "Its volume ends 6% smaller than in the measured structure from which it began. The calculation leaves out thermal and zero-point expansion.", "The magnetic order is undecided, since the lowest states are too close to rank with confidence."], "on_the_method": {"known_error": "We have no test on magnets or on bands as narrow as its electrons' and holes', whose masses depend strongly on the functional, and whose real carriers often hop as small polarons."}}, "run_times": {"this_property": ["r²SCAN+rVV10 single point with band energies, 5 runs (68 atoms, 72 k-points, spin-polarised): from 60 s (bands at 2 k-points) to 2.8 min (bands at 320 k-points) on 16 vCPUs (AMD EPYC), summing to 8.8 min.", "BoltzTraP2, band interpolation and Boltzmann transport (68 atoms, 15 bands, 58 irreducible k-points): 4 s on 4 vCPUs (Intel Xeon).", "Together these used 2.4 vCPU-hours."]}}